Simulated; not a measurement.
{"formula": "Nd2As4O9", "space_group": "P-1", "property": "elastic stiffness", "method": {"name": "r²SCAN, from the stresses under strains of about 1% with the atoms relaxed, at 0 K", "program": "our DFT code", "known_error": "In our tests of r²SCAN on semiconductors and insulators without moments, the bulk modulus was typically 6% from the measured one (167 crystals), and the shear modulus 4%, mostly too high (57)."}, "notes": ["The constants are the independent ones, in Voigt's notation, with x along a and y in the plane of a and b.", "The first three moduli are a polycrystal's, as Hill's means of Reuss's and Voigt's bounds, and they give the sound speeds and the Debye temperature. The hydrostatic bulk modulus is a single crystal's, in the limit of zero pressure. The minimum conductivity is Cahill's estimate of what vibrations alone would carry in the same solid fully disordered, at high temperature, and isn't the crystal's.", "An elastically stable crystal can still have unstable vibrations.", "With 4f held in the core, any softening from those electrons' order or their response to a strain is left out. In our tests on 19 such crystals of trivalent lanthanides, eight of them elements, the bulk modulus was typically 4% from the measured one.", "The remaining notes are on the crystal's structure and ground state.", "Nd is calculated as trivalent, with its 4f electrons held in the core, so their moment and levels are left out. Its PAW file is pslibrary's, regenerated with an added f projector that was set by agreement with VASP.", "The gap in r²SCAN is usually too narrow, but the 4f levels that are left out, above all Pr's and Tb's, can really lie inside a wide gap, and make the real one narrower still."], "caution": "Some of these results are doubtful; see the notes after them.", "structure": {"cell": {"a": 6.911, "b": 7.686, "c": 9.709, "alpha": 96.06, "beta": 104.14, "gamma": 104.46}, "sites": [["Nd", "2i", 0.2198, 0.0321, 0.4054], ["Nd", "2i", 0.2485, 0.5574, 0.3809], ["As", "2i", 0.1774, 0.2767, 0.0644], ["As", "2i", 0.2515, 0.4208, 0.7123], ["As", "2i", 0.3077, 0.8482, 0.7049], ["As", "2i", 0.3179, 0.7394, 0.0827], ["O", "2i", 0.0034, 0.2761, 0.6709], ["O", "2i", 0.1013, 0.8157, 0.9932], ["O", "2i", 0.1281, 0.9554, 0.6274], ["O", "2i", 0.1388, 0.6032, 0.6423], ["O", "2i", 0.1794, 0.516, 0.1152], ["O", "2i", 0.2219, 0.2512, 0.2438], ["O", "2i", 0.3436, 0.3691, 0.5616], ["O", "2i", 0.3621, 0.8358, 0.2602], ["O", "2i", 0.409, 0.8336, 0.5532]], "relaxed_in": "r²SCAN", "starting_structure": "a calculated one from the Materials Project"}, "values": {"bulk_modulus_GPa": 35.5, "shear_modulus_GPa": 25.6, "young_modulus_GPa": 61.9, "poisson_ratio": 0.21, "elastically_stable": true, "elastic_constants_GPa": {"C11": 122, "C12": 30.6, "C13": 9.0, "C22": 115, "C23": 13.8, "C33": 45.5, "C44": 23.7, "C55": 14.6, "C66": 34.0, "C14": -2.4, "C15": 0.8, "C16": -2.4, "C24": -7.8, "C25": 2.5, "C26": -1.7, "C34": -7.9, "C35": 10.0, "C36": -1.7, "C45": 0.2, "C46": 4.0, "C56": -3.6}, "density_g_per_cm3": 5.1, "hydrostatic_bulk_modulus_GPa": 27.7, "bulk_modulus_bounds_GPa": [27.7, 43.3], "shear_modulus_bounds_GPa": [21.4, 29.8], "universal_anisotropy_index": 2.5, "bulk_over_shear_modulus": 1.39, "young_moduli_along_x_y_z_GPa": [113, 103, 34.8], "linear_compressibilities_along_x_y_z_per_TPa": [5.28, 5.39, 25.4], "longitudinal_sound_speed_km_per_s": 3.69, "transverse_sound_speed_km_per_s": 2.24, "mean_sound_speed_km_per_s": 2.47, "debye_temperature_K": 293, "minimum_lattice_thermal_conductivity_W_per_m_K": 0.72}, "ground_state": {"method": "r²SCAN", "program": "our DFT code", "energy_above_hull_meV_per_atom": 1, "magnetic_order_without_4f_moments": "none"}, "notes_on_the_results": {"notes": ["The crystal is so anisotropic that its polycrystal's moduli are only a rough guide."]}, "run_times": {"this_property": ["Our DFT code, r²SCAN relaxation in a fixed cell for the elastic constants, 13 runs (30 atoms, 48 k-points): from 41 s (5 steps) to 91 s (9 steps) on 16 vCPUs, summing to 13 min."]}}